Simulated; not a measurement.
{"formula": "Fe2Co5SiB2", "space_group": "P4/mbm", "property": "magnetic ground state among collinear orders", "method": {"name": "r²SCAN", "program": "dft", "known_error": "On metals of V to Ni other than oxides and halides in our tests, it told rightly whether a magnet has a net moment or is an antiferromagnet in 82 of 96, made strong magnets' net moments 14% too large on average, and gave moments to 13 of 22 that have no magnetic order. Its competing phases and elements may have used any of our builds. Put on one zero, their energies agreed within 0.13 meV per atom in nine of ten, but about one magnetic run in fifty ended in another state."}, "notes": ["The moments are spins alone, and a site's is that within a sphere whose radius is about 0.4 of its atom's shortest bond.", "A label such as Co1 counts that element's sites, in the structure's order.", "The polarisation is averaged over about 0.1 eV.", "Moments that are too large can reverse the polarisation's sign, as they do in iron.", "r²SCAN puts the magnetic metals Cr, Fe and Co too low in energy beside many of their compounds, so one that has been made can seem unstable, most of all where that element is among its competing phases.", "In our tests r²SCAN made most magnetic metals' net moments too large, a few by over half. A weak moment can be several times too large, and even a large one may not be real."], "caution": "Some of these results are doubtful; see the notes after them.", "values": {"magnetic_order": "ferromagnetic", "kind_of_order_is_decided_in_this_method": true, "net_moment_μB_per_formula_unit": 11.03, "magnetisation_T": 1.31, "site_moments_μB": {"Fe": 3.21, "Co1": 1.06, "Co2": 1.08, "B": -0.08}, "spin_polarisation_at_fermi_level_percent": 22, "list_of_orders": [{"order": "parallel spins", "energy_meV_per_magnetic_atom": 0}, {"order": "spins opposed in none of the Co1–Fe pairs at 2.51 Å, all at 4.10 Å and all of the Co1–Co1 pairs at 5.96 Å", "energy_meV_per_magnetic_atom": 129}, {"order": "spins opposed in half of the Co1–Fe pairs at 2.51 Å, half at 4.10 Å and none of the Co1–Co1 pairs at 5.96 Å (0.5 μB on Co)", "energy_meV_per_magnetic_atom": 165}]}, "structure": {"cell": {"a": 8.432, "c": 2.757}, "sites": [["Fe", "4g", 0.1758, 0.6758, 0], ["Co", "2c", 0, 0.5, 0.5], ["Co", "8j", 0.0695, 0.2124, 0.5], ["Si", "2a", 0, 0, 0], ["B", "4g", 0.3755, 0.8755, 0]], "relaxed_in": "r²SCAN", "starting_structure": "a calculated one from the Alexandria database"}, "ground_state": {"method": "r²SCAN", "program": "dft", "energy_above_hull_meV_per_atom": 45}, "notes_on_the_results": {"notes": ["By their coarse meshes of k-points, the list's energies can be several meV off.", "This is the lowest state found from 20 collinear starts. The list's distances and energies, per Fe or Co atom, are from rougher runs with fewer k-points, on the structure relaxed from parallel spins. With the two compared states relaxed and with the full k-points, the best other state lies 126 meV per Fe or Co atom higher. The list leaves out further states, from +138 up."]}}